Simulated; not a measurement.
{"formula": "CsSbBr4", "space_group": "P2_1/c", "property": "electric field gradients and quadrupole couplings", "method": {"name": "r²SCAN+rVV10", "program": "dft", "known_error": "In our tests on 74 crystals, 83 quadrupole couplings of various elements lay typically 10% from the measured ones, and within 25% four times in five, though small ones can be far off."}, "notes": ["The gradients are for atoms at rest. Vzz is the tensor's principal value of largest size. A coupling is the size of eQVzz/h, for the isotope's tabulated quadrupole moment Q (Stone, IAEA, INDC(NDS)-0833, 2021). A site's number counts its element's sites in the structure's order.", "Spin–orbit coupling is left out, which can move the gradients at and beside Sb. In our tests it moved some heavy elements' by next to nothing, and Bi's in Bi₂Se₃ by over half.", "The remaining notes are on the crystal's structure and ground state.", "The gap of a halide in r²SCAN+rVV10 is typically 25 to 35% too narrow, by our tests."], "caution": "Some of these results are doubtful; see the notes after them.", "structure": {"cell": {"a": 10.716, "b": 7.68, "c": 12.016, "beta": 115.02}, "sites": [["Cs", "4e", 0.2214, 0.2122, 0.0519], ["Sb", "4e", 0.2217, 0.7679, 0.8], ["Br", "4e", 0.0462, 0.0458, 0.2402], ["Br", "4e", 0.156, 0.7015, 0.0666], ["Br", "4e", 0.3628, 0.0621, 0.8464], ["Br", "4e", 0.4302, 0.5681, 0.8333]], "relaxed_in": "r²SCAN+rVV10", "starting_structure": "a calculated one from the Alexandria database"}, "values": {"sites": {"Cs": {"Vzz_1e21_V_per_m2": -3.5, "asymmetry": 1.0, "isotope": "133Cs", "quadrupole_coupling_size_MHz": 0.291, "highest_NQR_line_MHz": 0.056}, "Sb": {"Vzz_1e21_V_per_m2": -10.2, "asymmetry": 0.62, "isotope": "121Sb", "quadrupole_coupling_size_MHz": 134, "highest_NQR_line_MHz": 37.8}, "Br1": {"Vzz_1e21_V_per_m2": 22.9, "asymmetry": 0.08, "Vzz_axis": "at 15° to its shortest bond (to Sb)", "isotope": "79Br", "quadrupole_coupling_size_MHz": 171, "highest_NQR_line_MHz": 85.4}, "Br2": {"Vzz_1e21_V_per_m2": 43.4, "asymmetry": 0.04, "Vzz_axis": "towards a neighbouring Sb", "isotope": "79Br", "quadrupole_coupling_size_MHz": 324, "highest_NQR_line_MHz": 162}, "Br3": {"Vzz_1e21_V_per_m2": 33.9, "asymmetry": 0.07, "Vzz_axis": "towards a neighbouring Sb", "isotope": "79Br", "quadrupole_coupling_size_MHz": 253, "highest_NQR_line_MHz": 126}, "Br4": {"Vzz_1e21_V_per_m2": 37.8, "asymmetry": 0.11, "Vzz_axis": "towards a neighbouring Sb", "isotope": "79Br", "quadrupole_coupling_size_MHz": 282, "highest_NQR_line_MHz": 141}}}, "ground_state": {"method": "r²SCAN+rVV10", "program": "dft", "energy_above_hull_meV_per_atom": 36, "magnetic_order": "none"}, "notes_on_the_results": {"notes": ["By Löwdin's projections, Br2's p orbital along the axis of Vzz holds 1.49 electrons, and the two across it 1.89 each on average; Br3's p orbital along the axis of Vzz holds 1.56 electrons, and the two across it 1.88 each on average; Br4's p orbital along the axis of Vzz holds 1.53 electrons, and the two across it 1.90 each on average. These counts move charge from anions to cations, so they compare only between sites with like neighbours, and to about 0.03 electron. In our tests such counts followed large changes of a gradient, but not always those of about 10%.", "Where the asymmetry is near 1, Vzz's sign and axis say little.", "The remaining notes are on the crystal's structure and ground state.", "The crystal's relaxation moved far from the starting structure."]}, "run_times": {"this_property": ["r²SCAN+rVV10 single point with electric field gradients (24 atoms, 48 k-points): 30 s on 16 vCPUs (Intel Xeon).", "r²SCAN+rVV10 single point (24 atoms, 48 k-points): 30 s on 16 vCPUs (Intel Xeon).", "Together these used 16 vCPU-minutes."]}}